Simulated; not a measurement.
{"formula": "Pd13Zn2", "space_group": "P-1", "property": "Bader charges", "method": {"name": "r²SCAN, with Bader's analysis of the density", "program": "our DFT code", "known_error": "In our tests on over 100 crystals, our DFT code's and VASP's mean charges of an element differed by 0.01 e in the median, and by about 0.3 e at most, in perchlorates, where our DFT code's match a calculation with all the electrons."}, "notes": ["Sites are numbered by element in the order of the structure's list, and are given only where an element's atoms differ by 0.05 e or more.", "A Bader charge is not an oxidation state: in a salt it's usually smaller, and in an alloy it also counts how the atoms share the space.", "Our own script averages the atoms' charges, and gives any maximum of the density on a bond between two like atoms of a non-metal or metalloid to those atoms.", "Electrons between the atoms, as in an electride, count as an atom's unless the density has a maximum there."], "caution": "The crystal's structure or ground state is in some doubt; see the notes after the results.", "values": {"mean_charges_e": {"Pd": -0.09, "Zn": 0.57}, "charges_of_unlike_sites_e": {"Pd1": -0.1, "Pd2": -0.11, "Pd3": -0.06, "Pd4": -0.1, "Pd5": -0.02, "Pd6": -0.14, "Pd7": -0.09}, "mean_basin_volumes_Å3": {"Pd": 15.3, "Zn": 11.2}}, "structure": {"cell": {"a": 4.782, "b": 6.739, "c": 7.28, "alpha": 71.12, "beta": 84.17, "gamma": 89.43}, "sites": [["Pd", "1a", 0, 0, 0], ["Pd", "2i", 0.137, 0.2554, 0.2112], ["Pd", "2i", 0.1978, 0.4013, 0.8008], ["Pd", "2i", 0.2654, 0.5306, 0.401], ["Pd", "2i", 0.3333, 0.667, 0.999], ["Pd", "2i", 0.3831, 0.8074, 0.5963], ["Pd", "2i", 0.4706, 0.9305, 0.2023], ["Zn", "2i", 0.0695, 0.1408, 0.6055]], "relaxed_in": "r²SCAN", "starting_structure": "a calculated one from the Alexandria database"}, "ground_state": {"method": "r²SCAN", "program": "our DFT code", "energy_above_hull_meV_per_atom": 14, "magnetic_order": "ferromagnetic", "kind_of_order_is_decided_in_this_method": false}, "notes_on_the_results": {"notes": ["The remaining notes are on the crystal's structure and ground state.", "The magnetic order is undecided, since the lowest states are too close to rank with confidence. DFT often gives a metal weak moments that the real one lacks, so this one's may not be real."]}, "run_times": {"this_property": ["Our DFT code, r²SCAN single point with Bader charges (15 atoms, 432 k-points, spin-polarised): 2.5 min on 16 vCPUs (AMD EPYC)."]}}